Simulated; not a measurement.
{"formula": "La2AuN", "space_group": "Pnma", "property": "plasma frequency and Fermi velocity", "method": {"name": "r²SCAN+rVV10", "program": "The DFT code and BoltzTraP2 26.3.1", "known_error": "In our tests on 28 metals, its plasma frequencies missed the measured ones by 13% in the median and were mostly too high, most of all in the magnets Fe and FeSn, at 1.7 and 2.6 times the measured."}, "notes": ["BoltzTraP2 interpolated the bands from 1615 irreducible k-points. The sums over the Fermi surface are at 300 K, without spin–orbit coupling. The plasma frequency is Drude's, unscreened. All electrons are taken to have one mean free path λ, which isn't calculated. Correlations that make electrons heavier are left out."], "values": {"plasma_frequency_eV": 1.93, "rms_fermi_velocity_1e5_m_per_s": 2.84, "resistivity_times_mean_free_path_1e-16_ohm_m2": 40.2, "lowest_plasma_frequency_eV": 1.52, "highest_plasma_frequency_eV": 2.45, "resistivity_times_mean_free_path_along_best_axis_1e-16_ohm_m2": 28.2, "resistivity_times_mean_free_path_along_worst_axis_1e-16_ohm_m2": 55.2}, "structure": {"cell": {"a": 7.285, "b": 4.039, "c": 13.709}, "sites": [["La", "4c", 0.1051, 0.25, 0.2286], ["La", "4c", 0.2021, 0.25, 0.9669], ["Au", "4c", 0.1106, 0.25, 0.6422], ["N", "4c", 0.4451, 0.25, 0.4108]], "relaxed_in": "r²SCAN+rVV10", "starting_structure": "a calculated one from the Alexandria database"}, "ground_state": {"method": "r²SCAN+rVV10", "program": "dft", "energy_above_hull_meV_per_atom": 75, "magnetic_order": "none"}, "notes_on_the_results": {"notes": ["The plasma frequency is 2.45 eV along b, 1.71 along c and 1.52 along a, with a root mean square of 1.93. On their own k-mesh, these sums have 0.45 states per eV and atom at the Fermi level.", "The resistivity times λ is 28.2 × 10⁻¹⁶ Ω m² along b, 47.2 along c and 55.2 along a, with a harmonic mean of 40.2."]}, "run_times": {"this_property": ["r²SCAN+rVV10 single point with band energies, 10 runs (16 atoms, 112 k-points): from 21 s (bands at 45 k-points) to 73 s (bands at 807 k-points) on 16 vCPUs (AMD EPYC), summing to 7.4 min.", "BoltzTraP2, band interpolation and Boltzmann transport, 5 runs (16 atoms, 8 bands): from 3 s (45 irreducible k-points) to 16 s (1,615 irreducible k-points) on 4 vCPUs (AMD EPYC), summing to 30 s.", "Together these used 2.0 vCPU-hours."]}}